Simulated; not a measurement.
{"formula": "PdN2F3", "space_group": "C2/m", "property": "electric field gradients and quadrupole couplings", "method": {"name": "r²SCAN+rVV10", "program": "dft", "known_error": "In our tests on 74 crystals, none a known magnet or with a U, 83 quadrupole couplings lay typically 10% from the measured ones, but small ones can be far off, and in four salts with nearly degenerate d orbitals Fe's Mössbauer splittings were mostly 1.6 to 3 times too large."}, "notes": ["The gradients are for atoms at rest. Vzz is the tensor's principal value of largest size. A coupling is the size of eQVzz/h, for the isotope's tabulated quadrupole moment Q (Stone, IAEA, INDC(NDS)-0833, 2021). A site's number counts its element's sites in the structure's order.", "The gradients are those of the magnetic state, whose order, uneven filling of the orbitals or slight distortion can give a site a gradient or an asymmetry that the structure's symmetry forbids. Where it makes a site's atoms differ, the largest is given. An NQR line leaves out the hyperfine field of that order, which would split it.", "The remaining notes are on the crystal's structure and ground state.", "Without a U, the gap in r²SCAN+rVV10 of a compound with moments on an open d shell can be several times too narrow.", "r²SCAN+rVV10 can choose the wrong magnetic order, or give one to a crystal that really has none."], "values": {"sites": {"Pd": {"Vzz_1e21_V_per_m2": null}, "N1": {"Vzz_1e21_V_per_m2": -7.37, "asymmetry": 0.02, "Vzz_axis": "towards a neighbouring N", "isotope": "14N", "quadrupole_coupling_size_MHz": 3.64, "highest_NQR_line_MHz": 2.75}, "N2": {"Vzz_1e21_V_per_m2": -11.0, "asymmetry": 0.01, "Vzz_axis": "towards a neighbouring N", "isotope": "14N", "quadrupole_coupling_size_MHz": 5.46, "highest_NQR_line_MHz": 4.11}, "F1": {"Vzz_1e21_V_per_m2": -14.9, "asymmetry": 0.71}, "F2": {"Vzz_1e21_V_per_m2": 27.7, "asymmetry": 0.02}, "F3": {"Vzz_1e21_V_per_m2": 24.7, "asymmetry": 0.03}}}, "structure": {"cell": {"a": 11.88, "b": 4.107, "c": 7.841, "beta": 115.25}, "sites": [["Pd", "4i", 0.114, 0, 0.1948], ["N", "4i", 0.306, 0, 0.2814], ["N", "4i", 0.4047, 0, 0.3118], ["F", "4i", 0.08, 0, 0.9237], ["F", "4i", 0.1328, 0, 0.4442], ["F", "4i", 0.3858, 0, 0.8142]], "relaxed_in": "r²SCAN+rVV10", "starting_structure": "a calculated one from the Alexandria database"}, "ground_state": {"method": "r²SCAN+rVV10", "program": "dft", "energy_above_hull_meV_per_atom": 111, "magnetic_order": "antiferromagnetic"}, "notes_on_the_results": {"notes": ["In 10²¹ V/m², Vzz comes out as +13.6 (asymmetry 0.79) at Pd. That isn't given as a value, since it's what is left of large parts that cancel, on which our codes have disagreed.", "By Löwdin's projections, N1's p orbital along the axis of Vzz holds 1.32 electrons, and the two across it 1.05 each on average; N2's p orbital along the axis of Vzz holds 1.33 electrons, and the two across it 0.94 each on average. These counts move charge from anions to cations, so they compare only between sites with like neighbours, and to about 0.03 electron. In our tests such counts followed large changes of a gradient, but not always those of about 10%.", "The remaining notes are on the crystal's structure and ground state.", "The crystal's relaxation began in space group P-1 with 12 atoms in the primitive cell, and ended within 0.03 Å of the higher symmetry of space group C2/m."]}, "run_times": {"this_property": ["r²SCAN+rVV10 single point with electric field gradients (24 atoms, 144 k-points, spin-polarised): 60 s on 16 vCPUs (AMD EPYC).", "r²SCAN+rVV10 single point (24 atoms, 144 k-points, spin-polarised): 65 s on 16 vCPUs (AMD EPYC).", "Together these used 33 vCPU-minutes."]}}